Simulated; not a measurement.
{"formula": "Ba3Ga8", "space_group": "Immm", "property": "orbital make-up of the electronic states", "method": {"name": "r²SCAN, with Löwdin's projections of the states", "program": "our DFT code", "known_error": "In our tests on 61 crystals, our DFT code and VASP agreed within 0.05 eV on a centre and 1 point on a share nine times in ten, but another choice of orbitals often changes a share by 10 to 60% of itself, and typically moves a centre by 0.1 eV, or by 0.3 for an early metal's d and 0.7 for a metal's p."}, "notes": ["Our DFT code projects the states on free atoms' orbitals, made orthogonal by Löwdin's method, and our own script averages over energy, so counts and shares are approximate.", "A shell's centre is the mean energy of the middle 80% of its filled states, over all its element's atoms, and its marks are the means around their 10% and 90% points. Its count includes its share of the bonds, so a formally empty shell has one too.", "Energies are from the Fermi level, and states are counted down to −17 eV. A shell may have gaps between its marks, so its centre is a mean and needn't be a level. Weight in a distant band can pull a mark far out, and the centre too.", "Densities of states are of both spins, and are converged to about 5%, except beside narrow peaks and in dips. Those at the Fermi level are averaged over about 0.1 eV, so beside a steep edge they take in its tail.", "The rest of the states lies in shells that aren't named, such as most elements' outer s, or in no orbital, as between the atoms. Most metals' empty p shells aren't projected on, so their neighbours' counts and shares take in part of that weight.", "The empty d shell of Ba is projected on for the shares, and not for the counts.", "The d shell of Ba is wide enough to take in part of the neighbours' states, so its weight at the Fermi level can be too high.", "These states are calculated without spin–orbit coupling, which would split Ba 5p."], "caution": "The crystal's structure or ground state is in some doubt; see the notes after the results.", "structure": {"cell": {"a": 4.44, "b": 4.908, "c": 26.079}, "sites": [["Ba", "2a", 0, 0, 0], ["Ba", "4j", 0.5, 0, 0.1506], ["Ga", "4i", 0, 0, 0.2489], ["Ga", "4i", 0, 0, 0.4501], ["Ga", "4j", 0.5, 0, 0.303], ["Ga", "4j", 0.5, 0, 0.4031]], "relaxed_in": "r²SCAN", "starting_structure": "a calculated one, made by putting other elements into a structure from the Materials Project or the Crystallography Open Database and relaxing it with the learned potential PET-OMat"}, "values": {"filled_shells": {"Ba 5p": {"electrons_per_atom": 5.9, "centre_eV": -13.61, "lower_mark_eV": -13.8, "upper_mark_eV": -12.8}, "Ga 4s": {"electrons_per_atom": 1.2, "centre_eV": -6.21, "lower_mark_eV": -8.7, "upper_mark_eV": -2.7}, "Ga 4p": {"electrons_per_atom": 2.4, "centre_eV": -2.55, "lower_mark_eV": -8.1, "upper_mark_eV": -0.5}}, "states_at_the_fermi_level_per_eV_per_atom": 0.37, "mean_states_per_eV_per_atom_in_ranges_from_the_fermi_level": {"−1.5 to 0 eV": 0.57, "−0.3 to 0 eV": 0.3, "0 to 0.3 eV": 0.45, "0 to 1.5 eV": 0.35}, "shares_at_the_fermi_level_percent": {"Ga 4p": 62, "Ba 5d": 28, "Ga 4s": 5, "the rest": 4}, "states_at_the_fermi_level_per_eV_per_atom_of_its_element": {"Ba 5d": 0.38, "Ga 4s": 0.027, "Ga 4p": 0.31}}, "ground_state": {"method": "r²SCAN", "program": "our DFT code", "energy_above_hull_meV_per_atom": 15, "magnetic_order": "antiferromagnetic"}, "notes_on_the_results": {"notes": ["Within 1.5 eV of the Fermi level the density of states, per eV and atom and averaged over about 0.1 eV, is highest (0.80) at −0.65 eV. It stays above half of that from −2.12 to −0.28 eV, which reaches beyond those 1.5 eV. Within 1.5 eV of the Fermi level it is lowest (0.27) at −0.15 eV.", "The remaining notes are on the crystal's structure and ground state.", "Only some starts reach its moments, and DFT often gives such a metal moments that the real one lacks, so this one's may not be real."]}, "run_times": {"this_property": ["Our DFT code, r²SCAN single point with density of states, 4 runs (11 atoms, 8×8×8 k-mesh, 15×15×15 k-mesh for the density of states, spin-polarised): 5.2 to 7.2 min each on 16 vCPUs (AMD EPYC), summing to 24 min.", "Of these, the runs added for the analysis of the shells (methods run: r²SCAN) used 3.0 vCPU-hours.", "Of these, the runs added for the analysis of the Fermi level (methods run: r²SCAN) used 3.3 vCPU-hours.", "A calculation may also rest on runs that weren't added for it."]}}